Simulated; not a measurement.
{"formula": "ZnGa2Al9", "space_group": "P4/mmm", "property": "orbital make-up of the electronic states", "method": {"name": "r²SCAN, with Löwdin's projections of the states", "program": "our DFT code", "known_error": "In our tests on 61 crystals, our DFT code and VASP agreed within 0.05 eV on a centre and 1 point on a share nine times in ten, but another choice of orbitals often changes a share by 10 to 60% of itself, and typically moves a centre by 0.1 eV, or by 0.3 for an early metal's d and 0.7 for a metal's p."}, "notes": ["Our DFT code projects the states on free atoms' orbitals, made orthogonal by Löwdin's method, and our own script averages over energy, so counts and shares are approximate.", "A shell's centre is the mean energy of the middle 80% of its filled states, over all its element's atoms, and its marks are the means around their 10% and 90% points. Its count includes its share of the bonds, so a formally empty shell has one too.", "In our tests against measurement (in arXiv:1505.05245 and arXiv:2007.11150), r²SCAN put the d states of Zn and Cd 1.6 to 3.2 eV too high.", "Energies are from the Fermi level, and states are counted down to −17 eV. A shell may have gaps between its marks, so its centre is a mean and needn't be a level. Weight in a distant band can pull a mark far out, and the centre too.", "Densities of states are of both spins, and are converged to about 5%, except beside narrow peaks and in dips. Those at the Fermi level are averaged over about 0.1 eV, so beside a steep edge they take in its tail.", "The rest of the states lies in shells that aren't named, such as most elements' outer s, or in no orbital, as between the atoms. Most metals' empty p shells aren't projected on, so their neighbours' counts and shares take in part of that weight."], "structure": {"cell": {"a": 3.999, "c": 11.968}, "sites": [["Zn", "1a", 0, 0, 0], ["Ga", "2g", 0, 0, 0.3334], ["Al", "1c", 0.5, 0.5, 0], ["Al", "2e", 0, 0.5, 0.5], ["Al", "2h", 0.5, 0.5, 0.3328], ["Al", "4i", 0, 0.5, 0.1641]], "relaxed_in": "r²SCAN", "starting_structure": "a calculated one from the Alexandria database"}, "values": {"filled_shells": {"Zn 3d": {"electrons_per_atom": 9.9, "centre_eV": -7.98, "lower_mark_eV": -8.2, "upper_mark_eV": -7.5}, "Ga 4s": {"electrons_per_atom": 1.1, "centre_eV": -5.96, "lower_mark_eV": -10.6, "upper_mark_eV": -1.2}, "Ga 4p": {"electrons_per_atom": 2.2, "centre_eV": -4.42, "lower_mark_eV": -9.1, "upper_mark_eV": -0.9}, "Al 3p": {"electrons_per_atom": 2.1, "centre_eV": -4.67, "lower_mark_eV": -9.4, "upper_mark_eV": -0.9}}, "states_at_the_fermi_level_per_eV_per_atom": 0.34, "mean_states_per_eV_per_atom_in_ranges_from_the_fermi_level": {"−1.5 to 0 eV": 0.34, "−0.3 to 0 eV": 0.34, "0 to 0.3 eV": 0.36, "0 to 1.5 eV": 0.38}, "shares_at_the_fermi_level_percent": {"Al 3p": 50, "Ga 4p": 11, "Ga 4s": 5, "the rest": 33}, "states_at_the_fermi_level_per_eV_per_atom_of_its_element": {"Zn 3d": 0.018, "Ga 4s": 0.1, "Ga 4p": 0.23, "Al 3p": 0.23}}, "ground_state": {"method": "r²SCAN", "program": "our DFT code", "energy_above_hull_meV_per_atom": 52, "magnetic_order": "none"}, "notes_on_the_results": {"notes": ["Within 1.5 eV of the Fermi level the density of states, per eV and atom and averaged over about 0.1 eV, is highest (0.40) at the upper end of that range. Within 1.5 eV of the Fermi level it is lowest (0.31) at −1.20 eV."]}, "run_times": {"this_property": ["Our DFT code, r²SCAN single point with density of states (12 atoms, 243 k-points, 1,734-point k-mesh for the density of states): 11 s on 16 vCPUs (AMD EPYC)."]}}